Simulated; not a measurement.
{"formula": "ScPoBr", "space_group": "Pmmn", "property": "effective masses", "method": {"name": "r²SCAN+rVV10 without spin–orbit coupling or phonons, as the bare bands' conductivity masses, averaged over each edge's carriers at 300 K", "program": "The DFT code and BoltzTraP2 26.3.1", "known_error": "Without spin–orbit coupling, masses in compounds of Tl, Pb, Bi, Po or At can be far off, and in our tests on two lead chalcogenides were about four times the measured ones or more."}, "notes": ["The layers lie in the ab plane.", "A carrier's mass is the harmonic mean over directions.", "The distance to the next band is the least at one k-point, among the states within 0.1 eV of the edge.", "Spin–orbit coupling on its heavy atoms can change the masses markedly.", "Coordinates of k are in the reciprocal axes of the conventional cell.", "The remaining notes are on the crystal's structure and ground state.", "Nearly all the compounds of Po from which the hull is built are copies of like elements' compounds, so a missing competing phase is likelier than usual.", "The ground state's two gaps alone don't show whether spin–orbit coupling has inverted the bands.", "Without spin–orbit coupling, the gap in r²SCAN+rVV10 of a compound of Pb, Bi or Po can be far wider than the real one, as it is in PbTe and Bi₂Te₃.", "With spin–orbit coupling a gap in r²SCAN+rVV10 is usually too narrow, unless the bands are inverted, so it needn't be nearer the real one than the gap without."], "caution": "Some of these results are doubtful; see the notes after them.", "values": {"electron_mass_mₑ": 1.0, "electron_masses_by_direction_mₑ": {"along b": 0.64, "along a": 1.0, "along c": 2.9}, "electron_mass_within_layers_mₑ": 0.78, "electron_density_of_states_mass_mₑ": 1.9, "effective_density_of_conduction_states_at_300_K_per_cm3": 6.5e+19, "conduction_bottom_at": "near k = (0.47, 0, 0)", "distance_to_the_next_conduction_band_eV": 0.0, "hole_mass_mₑ": 0.32, "hole_masses_by_direction_mₑ": {"along a": 0.15, "along b": 0.37, "along c": 11}, "hole_mass_within_layers_mₑ": 0.22, "hole_density_of_states_mass_mₑ": 0.7, "effective_density_of_valence_states_at_300_K_per_cm3": 1.5e+19, "valence_top_at": "zone-boundary point k = (0, 0, 0.5)", "distance_to_the_next_valence_band_eV": 0.93}, "structure": {"origin_choice": 2, "cell": {"a": 3.989, "b": 5.972, "c": 7.976}, "sites": [["Sc", "2a", 0.25, 0.25, 0.1394], ["Po", "2b", 0.25, 0.75, 0.1406], ["Br", "2b", 0.25, 0.75, 0.6371]], "relaxed_in": "r²SCAN+rVV10", "starting_structure": "a guess, made by putting other elements into another crystal's structure, with its cell estimated from like compounds, by learned potentials and a fit to DFT's volumes"}, "ground_state": {"method": "r²SCAN+rVV10", "program": "dft", "energy_above_hull_meV_per_atom": 32, "magnetic_order": "none"}, "notes_on_the_results": {"notes": ["Spin–orbit coupling may invert these bands, which would make these masses false.", "With spin–orbit coupling the valence top is at Γ, so the holes' masses may differ from these."]}, "run_times": {"this_property": ["r²SCAN+rVV10 single point with band energies, 2 runs (6 atoms, 120 k-points): 25 s (bands at 1 k-point) and 27 s (bands at 60 k-points) on 4 vCPUs (Intel Xeon).", "r²SCAN+rVV10 single point with band energies, 5 runs (6 atoms, 120 k-points): from 6 s (bands at 215 k-points) to 15 s (bands at 320 k-points) on 16 vCPUs, summing to 53 s.", "BoltzTraP2, band interpolation and Boltzmann transport (6 atoms, 3 bands, 737 irreducible k-points): 22 s on 4 vCPUs (Intel Xeon).", "Together these used 19 vCPU-minutes."]}}